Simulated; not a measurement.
{"formula": "NH4ScAs2O7", "space_group": "P2_1/c", "property": "point defect", "of": {"defect": "O vacancy", "site": ["O", "4e", 0.0054, 0.5153, 0.2749]}, "method": {"name": "r²SCAN supercell at one k-point, searched from several starting structures in PBEsol, corrected for its size, and set against HSE06's band edges", "program": "VASP 6.6.1, with our DFT code for the band edges and the permittivity, and pydefect 0.10.1 for the correction", "known_error": "Seven anion vacancies' levels were 0.6 eV from measured ones on average; formation energies were 0.5 eV off for Schottky and Frenkel pairs, nearly all in halides, and a like calculation of neutral oxygen vacancies was 0.8 eV off."}, "notes": ["The remaining notes are on the crystal's structure and ground state.", "The gap in r²SCAN is typically 20 to 30% too narrow, by our tests."], "caution": "Some of these results are doubtful; see the notes after them.", "values": {"host_band_gap_eV": 5.89, "stable_charges": [2, 0], "further_charges_may_be_stable": true, "transition_levels": [{"charges": "+2/0", "above_valence_band_eV": 2.2, "below_conduction_band_eV": 3.69}], "formation_energy_with_fermi_level_at_valence_band_top_eV": {"+2": -3.84, "+1": -0.96, "0": 0.56}, "formation_energy_with_fermi_level_in_mid_gap_eV": 0.56, "growth_for_these_energies": {"chemical_potentials_from_elements_at_0_K_eV": {"O": -1.98}, "in_equilibrium_with": ["the phases into which the crystal would decompose, in its place", "solid As₂O₃ from the Materials Project", "solid H₂O from the Materials Project", "solid Sc(OH)₃ from the Materials Project", "solid ScAsO₄·H₂O (structure by analogy)"]}}, "structure": {"cell": {"a": 7.826, "b": 10.795, "c": 8.851, "beta": 107.8}, "sites": [["N", "4e", 0.1793, 0.1552, 0.0542], ["H", "4e", 0.1075, 0.1221, 0.1264], ["H", "4e", 0.0989, 0.2122, -0.0314], ["H", "4e", 0.2113, 0.08, -0.0023], ["H", "4e", 0.2967, 0.1964, 0.1214], ["Sc", "4e", 0.238, 0.6055, 0.2591], ["As", "4e", 0.1321, 0.5937, 0.8298], ["As", "4e", 0.4411, 0.6332, 0.6915], ["O", "4e", 0.0054, 0.5153, 0.2749], ["O", "4e", 0.0822, 0.7315, 0.741], ["O", "4e", 0.1467, 0.5964, 0.019], ["O", "4e", 0.306, 0.6121, 0.5075], ["O", "4e", 0.3435, 0.5493, 0.8156], ["O", "4e", 0.3582, 0.0691, 0.776], ["O", "4e", 0.4591, 0.7199, 0.2565]], "relaxed_in": "r²SCAN", "starting_structure": "a measured one from the Crystallography Open Database"}, "ground_state": {"method": "r²SCAN", "program": "our DFT code", "energy_above_hull_meV_per_atom": 20, "magnetic_order": "none"}, "notes_on_the_results": {"notes": ["The perfect crystal gains by a distortion that a defect or a carrier set off in another calculation, so it is probably unstable at 0 K, and these numbers are for the undistorted form.", "Charges from +2 to 0 were calculated, in a supercell of 120 atoms whose images lie 9.9 Å apart. There, at one mean-value k-point, away from Γ, VASP relaxed ten defect structures with PBEsol, and then, with r²SCAN, the best at each charge that the defect held. A relaxation stops, often at its first step in the second functional, once it is predicted to gain under 4 meV more in the first or 8 meV in the second, and that gain is counted. One that runs out of steps may have up to 50 meV left. The size correction (after Kumagai and Oba) uses a static permittivity of 7.8 to 8.7 by axis. Of two sites it is on the one that is lowest at a charge of +2, by 0.70 eV in PBEsol. Its other charges were started only there, and on another site its levels may differ. Of the seven sites that O has, only three were calculated.", "Aligned by the mean electrostatic potential, HSE06's valence-band top lies 0.80 eV below r²SCAN's, and its conduction-band bottom 0.44 eV above r²SCAN's, whose gap is 4.64 eV with the supercell's settings. Unless it is said below, a deep level stays put while those edges move, so its depth changes by that edge's shift.", "The level (+2/0) takes more than one electron at once (negative U), and there the charge +1 lies 0.68 eV higher.", "At a charge of +2, one As atom nearby moves 1.3 Å away from the site, and then has 4 O at 1.63 to 1.81 Å. At a charge of 0, its nearest As (at first 1.67 Å away) moves about 0.25 Å inwards, and its nearest H (at first 1.83 Å away) moves about 0.4 Å outwards.", "By these energies the crystal can't form from H₂, N₂ and O₂ at 1000 K and 1 bar (−0.71 eV for H, −1.03 eV for N and −1.10 eV for O), so, of the growths that its competing phases allow, the one that needs the least of those gases is taken, whether or not it is the best. These energies put the crystal 19 meV per atom above its competing phases of other formulas, which is within the functional's error, so it is taken as level with them, which narrows the chemical potentials' range or fixes them.", "At a charge of 0 at least one starting structure didn't settle, or rearranged the whole cell, and is left out. It didn't settle on every site, so a lower one may have been missed. No run was made at a negative charge, since the search stops where PBEsol shows no level of the defect's own for more electrons, so such a state isn't ruled out.", "With the Fermi level less than 1.92 eV above the valence-band top its energy is below zero, so it would form until it had pushed the Fermi level back.", "Only the nearest neighbours are listed, so longer bonds may be left out. HSE06 often makes so wide a gap too narrow, by a few tenths of an eV or, in the widest, by over 2 eV, so levels may lie further from one edge or both than is given, and one just inside the true gap may be missed. The edges' error also passes into the formation energies of charged states, and of those with a shallow or localised carrier.", "The remaining notes are on the crystal's structure and ground state.", "Learned potentials relaxed some other structures of this formula and put them higher, and DFT didn't calculate them, so one may still be lower."]}, "run_times": {"this_property": ["Our DFT code, r²SCAN single point, 2 runs (60 atoms): 6 s (16 k-points) and 25 s (60 k-points) on 16 vCPUs.", "Our DFT code, HSE06 single point (60 atoms, 8 k-points): 3.4 min on 32 vCPUs (Intel Xeon).", "Our DFT code, r²SCAN single point with band energies (60 atoms, 36 k-points, bands at 4 k-points): 23 s on 16 vCPUs (Intel Xeon).", "Our DFT code, r²SCAN DFPT Γ-point phonons, permittivity and Born charges with their ground state (60 atoms, 16 k-points, further k-points of its own for the field's response): 6.0 min on 16 vCPUs (Intel Xeon).", "pydefect, finite-size charge corrections, 8 runs: 2 to 3 s each on 4 vCPUs (AMD EPYC), summing to 19 s.", "Its runs, timed or not, include those on the perfect crystal, and any on an element, but not those behind its hull of competing phases."]}}